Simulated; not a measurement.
{"formula": "RhBr3", "space_group": "P-31c", "property": "refractive index and optical absorption", "method": {"name": "r²SCAN+rVV10 by independent particles, moved to HSE06's gap, without excitons, local fields, phonons or spin–orbit coupling", "program": "dft", "known_error": "In our tests on 54 crystals with direct gaps over 1.2 eV, it missed the refractive index measured below the gap by 3% on average, while Abbe numbers were about a quarter too high, and absorption near the edge was often only half the measured."}, "notes": ["Local fields would lower the index and the absorption most for light polarised perpendicular to its layers. In our tests on four layered semiconductors, that index less the one within the layers was 0.2 to 0.6 too high, so a large birefringence may be half the real one, and a small one many times too small or of the wrong sign.", "If this gap lies between the filled and the empty d levels of Rh, excitations within that shell can absorb light far below it.", "The onsets share the error of HSE06's gap. In our tests on 13 compounds of Ru, Rh or Os without moments, to which it gave under 2.3 eV, HSE06's gap was always wider than the measured one, by 0.35 eV on average.", "The remaining notes are on the crystal's structure and ground state.", "In our tests on compounds of Rh, Ir, Pd, Pt or Au with oxygen or a halogen, the gap in r²SCAN+rVV10 was typically 30 to 50% narrower than HSE06's, which may itself be too wide."], "values": {"refractive_index_at_long_wavelengths": 2.51, "electronic_permittivity": 6.28, "refractive_index_at_589_nm": 2.78, "refractive_index_at_589_nm_by_polarisation": {"across c": 2.84, "along c": 2.64}, "birefringence_at_long_wavelengths": 0.159, "birefringence_at_589_nm": 0.205, "abbe_number": null, "onset_of_direct_absorption_at_1_per_μm_eV": 2.7, "onset_above_band_gap_eV": 0.11, "onset_of_direct_absorption_at_10_per_μm_eV": 2.79, "direct_absorption_at_589_nm_per_μm": 0, "efficiency_of_an_ideal_solar_cell_0.5_μm_thick_by_direct_absorption_percent": 8.8}, "structure": {"cell": {"a": 6.3, "c": 11.98}, "sites": [["Rh", "2a", 0, 0, 0.25], ["Rh", "2c", "1/3", "2/3", 0.25], ["Br", "12i", 0.0156, 0.3337, 0.1329]], "relaxed_in": "r²SCAN+rVV10", "starting_structure": "a calculated one from the Open Quantum Materials Database"}, "ground_state": {"method": "r²SCAN+rVV10", "program": "dft", "energy_above_hull_meV_per_atom": 0, "magnetic_order": "none"}, "notes_on_the_results": {"notes": ["Every transition is moved up by 1.06 eV, which makes the least direct gap 2.62 eV, as in HSE06. The band gap in HSE06 is 2.59 eV, and without phonons nothing is absorbed between the two.", "The transition across r²SCAN+rVV10's least direct gap, at M, is weak: its Kane energy 2|p|²/m is 0.02 eV, as a mean over polarisations (0.03 across c and 0.00 along c). The first transition at that point whose mean Kane energy is 1 eV or more lies 1.39 eV higher.", "The polarisations' onsets lie close together: their spread, from where one reaches 1 per μm to where all do, is 0.01 eV.", "Up to 10 eV, the mean ε₂, smoothed by 0.1 eV, has peaks of 7.1 at 3.4 eV, 9.2 at 4.6 eV and 3.8 at 6.9 eV.", "The mean index rises by 0.3509 from 656 to 486 nm, for an Abbe number of 5.1, which doesn't count, since the crystal absorbs at or near those wavelengths.", "Sunlight (AM1.5G) offers 5.2 mA/cm² above the band gap of 2.59 eV, of which a film 500 nm thick on a mirror, with no reflection at its front, absorbs 4.2. With only the radiative loss of a perfect absorber with that gap, a film's efficiency would be 8.8%."]}, "run_times": {"this_property": ["HSE06 single point with band energies (16 atoms, 32 k-points, bands at 2 k-points): 20 s on 16 vCPUs (AMD EPYC).", "r²SCAN+rVV10 single point with independent-particle optics (16 atoms, 48 k-points, 171 bands, k·p interpolation between the k-points): 1.7 min on 4 vCPUs (Intel Xeon).", "r²SCAN+rVV10 single point with independent-particle optics (16 atoms, 48 k-points, 1 k-point for the optics, 49 empty bands): 22 s on 4 vCPUs (Intel Xeon).", "Together these used 14 vCPU-minutes."]}}